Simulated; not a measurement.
{"formula": "WO3", "space_group": "P2_1/c", "property": "point defect", "of": {"defect": "Si on O's site", "site": ["O", "4e", 0.2482, 0.1849, 0.4941]}, "method": {"name": "r²SCAN supercell at one k-point, searched from several starting structures in PBEsol, corrected for its size, and set against HSE06's band edges", "program": "VASP 6.6.1, with our DFT code for the band edges and the permittivity, and pydefect 0.10.1 for the correction", "known_error": "This sort of defect wasn't checked systematically, but donors' levels deeper than 0.1 eV were 0.4 eV from measured ones on average, and anion vacancies' 0.6 eV; formation energies were 0.5 eV off for Schottky and Frenkel pairs, nearly all in halides, and a like calculation of neutral oxygen vacancies was 0.8 eV off."}, "notes": ["The band edges are HSE06's, by our DFT code, 3.1 eV apart. Aligned by the mean electrostatic potential, HSE06's valence-band top lies 0.68 eV below r²SCAN's, and its conduction-band bottom 0.28 eV above r²SCAN's, whose gap is 2.12 eV with the supercell's settings. These values leave out spin–orbit coupling, which narrows the ground state's gap by 0.02 eV. Unless it is said below, a deep level stays put while those edges move, so its depth changes by that edge's shift.", "The remaining notes are on the crystal's structure and ground state.", "The gap in r²SCAN is typically 20 to 30% too narrow, by our tests."], "caution": "Some of these results are doubtful; see the notes after them.", "structure": {"cell": {"a": 5.285, "b": 5.193, "c": 7.742, "beta": 91.37}, "sites": [["W", "4e", 0.2458, 0.2351, 0.2139], ["O", "4e", 0.0395, 0.5372, 0.2827], ["O", "4e", 0.2482, 0.1849, 0.4941], ["O", "4e", 0.4687, 0.5315, 0.7173]], "relaxed_in": "r²SCAN", "starting_structure": "a calculated one from the Materials Project"}, "values": {"stable_charges": null, "transition_levels": null, "formation_energy_with_fermi_level_at_valence_band_top_eV": null, "formation_energy_with_fermi_level_in_mid_gap_eV": null}, "ground_state": {"method": "r²SCAN", "program": "our DFT code", "energy_above_hull_meV_per_atom": 0, "magnetic_order": "none"}, "notes_on_the_results": {"notes": ["Charges from +4 to −2 were calculated, in a supercell of 64 atoms whose images lie 10.4 Å apart. There, at one mean-value k-point, away from Γ, VASP relaxed 124 defect structures with PBEsol, and then, with r²SCAN, the best at each charge that the defect held. A relaxation stops, often at its first step in the second functional, once it is predicted to gain under 4 meV more in the first or 8 meV in the second, and that gain is counted. One that runs out of steps may have up to 50 meV left. The size correction (after Kumagai and Oba) uses a static permittivity of 10 to 60 by axis. Each of three sites of O had its own search through the charges. The numbers here are for the site O2, on which the defect costs least in PBEsol at a charge of −2.", "The defect's levels aren't settled, since at a charge of +4, +2 and 0 the whole cell rearranged. Started from the same rearrangement, the perfect supercell gains nothing that matters in PBEsol, so the rearrangement is the defect's own, and reaches too far for this cell.", "The study goes on without counting those runs of the defect, so none of the numbers below is settled. That leaves no calculated state at a charge of 0, though one there may be stable. It may lie far lower, so any formation energy below may be far too high, and any charge beyond those that were calculated is a guess. As the Fermi level rises through the gap, the defect's charge goes from +4 to +3, then +2, then +1, then 0. (+4/+3) isn't settled: at a charge of +3, no state was found that holds its electron, but with a calculated band mass of 0.94 free-electron masses that would be bound too tightly for a hydrogen-like model. (+3/+2) isn't settled: at a charge of +3, no state was found that holds its electron, but with a calculated band mass of 0.94 free-electron masses that would be bound too tightly for a hydrogen-like model. (+2/+1) isn't settled: at a charge of +2, a state that holds its electron may be missing. (+1/0) isn't settled: at a charge of +1, a further electron may well be held like the one before it, but this method can't show by how much. It isn't known whether the defect can turn negative.", "At a charge of +4, it has 3 O at 1.62 to 1.71 Å, where O had 1 W at 1.75 Å (of which 1 W is now 2.52 Å away), and lies 1.5 Å off the site.", "Formation energy, not settled: 0.39 eV with the Fermi level in mid-gap (−5.78 eV at the valence-band top and 6.09 eV or less at the conduction-band bottom), under the conditions of growth that favour the defect most, with chemical potentials, counted from the elements at 0 K, of −4.47 eV for Si and −2.30 eV for O, in equilibrium with solid SiO₂ from the Materials Project and solid W₉O₂₆ (structure by analogy). Where the energy is below zero, the defect would form until it had moved the Fermi level.", "At a charge of +4, +2 and 0 at least one starting structure didn't settle, or rearranged the whole cell, and is left out.", "The levels on the other sites are only for information, and are from r²SCAN's energies, counted from HSE06's valence-band top. On O3 it costs 0.25 eV less in mid-gap, and has (+4/+3) not settled; (+3/+2) not settled; (+2/+1) not settled; (+1/0) not settled. On O1 it costs 0.22 eV less in mid-gap, and has (+4/+3) not settled; (+3/+2) not settled; (+2/+1) not settled; (+1/0) not settled. So a lower state on another site may have been missed.", "These further numbers aren't settled. Another state at a charge of +4 isn't counted, since the whole cell rearranged. If it is counted, then by r²SCAN's own states, at +4 and +2, the charge is +4 throughout the gap. The formation energy in mid-gap is then −0.31 eV, under the conditions of growth that favour the defect most. With a calculated band mass of 0.94 free-electron masses, a hydrogen-like model would bind the electron at a charge of +3 by roughly 0.26 eV, though it doesn't hold for so tight an orbit.", "No charge more positive than +4 was calculated, though it may reach one, so a level may be missing, and the formation energy too high. Only the nearest neighbours are listed, so longer bonds may be left out. An element's sites are numbered in the order in which the structure lists them.", "No functional gave this defect settled charges or levels, so there are none to compare."]}, "run_times": {"this_property": ["Our DFT code, r²SCAN single point (16 atoms, 48 k-points): 5 s on 4 vCPUs (AMD EPYC).", "Our DFT code, HSE06 single point with band energies (16 atoms, 48 k-points, bands at 4 k-points): 72 s on 16 vCPUs (Intel Xeon).", "Our DFT code, r²SCAN single point with band energies (16 atoms, 96 k-points, bands at 4 k-points): 7 s on 4 vCPUs (AMD EPYC).", "Our DFT code, r²SCAN DFPT Γ-point phonons, permittivity and Born charges with their ground state (16 atoms, 72 k-points, further k-points of its own for the field's response): 84 s on 16 vCPUs (Intel Xeon).", "pydefect, finite-size charge corrections, 104 runs: 1 to 3 s each on 4 vCPUs, summing to 3.6 min.", "Its runs, timed or not, include those on the perfect crystal, and any on an element, but not those behind its hull of competing phases."]}}